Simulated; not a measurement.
{"formula": "La3Pd4Ge2", "space_group": "C2/m", "property": "Bader charges", "method": {"name": "r²SCAN, with Bader's analysis of the density", "program": "our DFT code", "known_error": "In our tests on over 100 crystals, our DFT code's and VASP's mean charges of an element differed by 0.01 e in the median, and by about 0.3 e at most, in perchlorates, where our DFT code's match a calculation with all the electrons."}, "notes": ["A Bader charge is not an oxidation state: in a salt it's usually smaller, and in an alloy it also counts how the atoms share the space.", "Our own script averages the atoms' charges, and gives any maximum of the density on a bond between two like atoms of a non-metal or metalloid to those atoms.", "Electrons between the atoms, as in an electride, count as an atom's unless the density has a maximum there."], "values": {"mean_charges_e": {"La": 1.6, "Pd": -0.91, "Ge": -0.59}, "mean_basin_volumes_Å3": {"La": 22.2, "Pd": 23.8, "Ge": 22.3}}, "structure": {"cell": {"a": 11.195, "b": 4.39, "c": 8.7, "beta": 105.08}, "sites": [["La", "2a", 0, 0, 0], ["La", "4i", 0.3298, 0, 0.3295], ["Pd", "4i", 0.056, 0, 0.3811], ["Pd", "4i", 0.2832, 0, 0.93], ["Ge", "4i", 0.3955, 0, 0.716]], "relaxed_in": "r²SCAN", "starting_structure": "a calculated one from the Alexandria database"}, "ground_state": {"method": "r²SCAN", "program": "our DFT code", "energy_above_hull_meV_per_atom": 54, "magnetic_order": "none"}, "run_times": {"this_property": ["Our DFT code, r²SCAN single point with Bader charges (9 atoms, 480 k-points): 19 s on 16 vCPUs (AMD EPYC)."]}}